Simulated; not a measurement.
{"material": "amorphous ZnSnO₃", "defect": "Li in place of Zn", "method": "These results are calculated by density functional theory, in the hybrid HSE06 unless a key names another functional. The film is modelled by 6 periodic cells, with no surface, which were chosen from 8 for a low energy and a wide gap. First the learned potential PET-MAD-S 1.6 quenched them from the melt at about 60 K/ps, with springs to keep hot anions from pairing. r²SCAN then aged each by keeping whichever of over 100 local disturbances lowered it, and r²SCAN+rVV10 relaxed it to zero stress. Plain r²SCAN then relaxed its atoms once more. Each site is a random Zn atom of a cell. The film only relaxes about the defect, and isn't melted or annealed with it, so an impurity that was there during growth may be bonded otherwise. Our plane-wave PAW DFT code relaxed each charge at fixed volume and spin, first in r²SCAN (500 eV) from distorted starts and from the neighbouring charges' structures, and then in HSE06 (450 eV) from the best of those, at the k-point (¼, ¼, ¼), with Γ too for the band edges. Spin–orbit coupling and zero-point motion are left out. Charged cells have Kumagai and Oba's correction, and vertical levels that of Gake et al., both in our own code, with the film's dielectric constants from perturbation theory in r²SCAN, at Γ in one to three of its cells.", "known_error": "In our tests, mostly on vacancies, H and main-group guests in oxides and nitrides, a site's thermodynamic level in HSE06 moved by 0.05 eV in VASP at the same structures (root mean square), by 0.2 in a cell four times as large, and by 0.2 with 60% more starts, which moved a mean of six sites by 0.1. Most hardly moved, and a few by 1 eV or more. Those starts moved HSE06's vertical levels by 0.4 eV, and formation energies in both HSE06 and r²SCAN by 0.2, apart from two sites in Si₃N₄. Where we compared them, HSE06's gaps of such cells lay from about 1.5 eV under measured ones (SiO₂ and AlN) to about 1 over (Nb₂O₅), so whether a level near an edge is in a real film's gap isn't settled.", "check_against_measurements": "In HSE06, eleven vertical levels in amorphous oxides were 0.9 eV from measured absorption, photoemission and detrapping energies (root mean square), which misses our bar of 0.6, though an absorption also has the attraction that these leave out. The error in a change was 1.2 eV, against 2.1 for predicting none. HSE06's thermodynamic levels in two silicate glasses failed against redox potentials in melts: under 80% of pairs were in order, and changes were worse than predicting none. A melt compensates each charge and these cells don't, and the errors follow the defect's charge, by about 1 eV for each unit.", "definitions": "A level is the Fermi level at which two relaxed charges are equal in energy, whatever barrier lies between them. A vertical level keeps the atoms of its first charge, and has no attraction between electron and hole. Each method's edges are its own highest filled and lowest empty levels of the same cell with nothing added. They can be tail states, and they and the film's own traps can lie on the miscoordinated atoms that a fast quench leaves. U is the level at which a charge gains an electron less that at which it loses one. It is given only at sites where every carrier is on or beside the defect, and the spin on the Li changes in both steps with no bond between anions made or broken, so its mean needn't be the difference of the mean levels. A carrier counts as spread if under about half of it lies in a sphere of 15 atoms' volume. So small a cell can't hold a shallow, hydrogen-like state. A state with no unpaired electron is spin-restricted. Each method has its own state of each charge, which is the lowest that it found, except that one with a spread carrier has to be 0.7 eV lower to count, and one with a carrier trapped elsewhere 0.5 eV. Charges that weren't tried can be lower, as the film itself can trap further carriers. A bond is any contact within 0.45 Å of the covalent radii's sum that no third atom bridges at over 80°. Formation energies have the Fermi level at the method's own valence edge, and exchange atoms with bcc Li and hcp Zn. They leave out what the glass itself gained, where undoing the defect shows a gain. If the Li held all the change, its formal valence would be the charge plus 2. An atom's spin or share is that in its Voronoi cell.", "charges_tried": ["0", "−1"], "site": "4 of 6", "place_angstrom": [1.1, 6.97, 1.72], "bonds_of_the_Zn_that_was_there_in_r2scan": "O at 1.93, O at 1.98, O at 2.01, O at 2.06 Å", "the_host_cells_atoms_by_number_of_bonds_in_r2scan": {"O": {"2": 1, "3": 41, "4": 21}, "Sn": {"5": 6, "6": 15}, "Zn": {"3": 2, "4": 13, "5": 5, "6": 1}}, "structure_before_relaxing_made_from_the_r2scan_host": {"lattice_angstrom": [[10.878, 0.006, -0.156], [0.005, 10.866, -0.196], [-0.155, -0.196, 11.021]], "positions_angstrom": {"O1": [0.79, 6.66, 10.83], "O2": [1.73, 5.79, 3.19], "O3": [7.21, 0.14, 10.57], "O4": [5.81, 7.88, 1.13], "O5": [3.27, 4.72, 0.95], "O6": [8.1, 3.41, 1.06], "O7": [7.41, 4.2, 3.84], "O8": [0.83, 9.95, 6.44], "O9": [6.06, 5.36, 0.5], "O10": [10.7, 8.04, 2.7], "O11": [5.82, 1.5, 4.81], "O12": [10.4, 9.46, -0.04], "O13": [7.5, 3.48, 9.47], "O14": [6.75, 4.44, 6.76], "O15": [9.87, 5.52, 4.72], "O16": [2.96, 7.8, 2.01], "O17": [8.99, 9.56, 7.73], "O18": [9.81, 4.6, 7.81], "O19": [7.84, 8.43, 10.53], "O20": [10.19, 10.76, 4.23], "O21": [3.3, 8.38, 7.54], "O22": [1.54, 9.89, 9.2], "O23": [3.86, 0.44, 8.86], "O24": [8.97, 5.85, 9.97], "O25": [3.76, -0.02, 6.11], "O26": [9.73, 0.83, 9.32], "O27": [2.49, 2.2, 0.4], "O28": [3.95, 6.12, 5.53], "O29": [7.35, 7.23, 4.54], "O30": [10.14, 4.3, 2.32], "O31": [4.91, 6.12, 2.88], "O32": [1.84, 1.92, 5.36], "O33": [6.5, 1.12, 7.86], "O34": [8.63, 6.58, 1.6], "O35": [1.5, 3.01, 2.9], "O36": [5.41, 2.82, 1.73], "O37": [4.01, 3.56, 3.97], "O38": [3.8, 2.98, 6.84], "O39": [7.75, 9.29, 2.17], "O40": [5.23, 10.65, 1.62], "O41": [3.5, 1.09, 3.16], "O42": [1.72, 4.1, 8.83], "O43": [4.67, 3.0, 9.84], "O44": [4.52, 8.79, 3.88], "O45": [7.25, 10.03, 5.17], "O46": [1.22, 1.34, 7.93], "O47": [6.4, 6.35, 9.11], "O48": [6.02, 8.67, 7.16], "O49": [8.35, 6.66, 7.02], "O50": [9.0, 1.54, 6.76], "O51": [5.23, 9.17, 9.79], "O52": [10.28, 2.73, 4.35], "O53": [3.89, 5.8, 8.02], "O54": [3.52, 7.13, 10.26], "O55": [10.76, 1.19, 1.8], "O56": [1.66, 10.2, 3.4], "O57": [9.75, 8.15, 5.33], "O58": [1.45, 4.71, 5.99], "O59": [1.88, 7.72, 5.15], "O60": [2.55, 10.08, 0.68], "O61": [0.76, 6.72, 7.92], "O62": [7.9, 1.26, 2.95], "O63": [10.71, 3.93, 10.73], "Sn64": [6.34, 3.48, 0.01], "Sn65": [9.3, 4.96, 0.64], "Sn66": [7.91, 8.45, 6.25], "Sn67": [0.55, 4.47, 4.11], "Sn68": [7.85, 5.16, 8.32], "Sn69": [3.32, 6.93, 3.86], "Sn70": [8.88, 9.98, 9.74], "Sn71": [2.45, 6.61, 6.84], "Sn72": [6.51, 9.68, 0.46], "Sn73": [4.84, 7.52, 8.68], "Sn74": [3.37, 2.98, 2.11], "Sn75": [4.36, 6.45, 0.9], "Sn76": [10.35, 0.28, 7.44], "Sn77": [3.89, 1.79, 5.08], "Sn78": [1.74, 3.07, 7.1], "Sn79": [3.5, 9.91, 2.43], "Sn80": [8.72, 3.0, 3.04], "Sn81": [0.16, 5.34, 9.41], "Sn82": [0.42, 9.03, 4.6], "Sn83": [2.56, 10.3, 7.49], "Sn84": [0.66, 1.23, 3.84], "Zn85": [7.7, 5.4, 5.32], "Zn86": [4.86, 2.05, 8.22], "Zn87": [1.83, 8.23, 10.15], "Zn88": [8.21, 1.94, 8.58], "Zn89": [8.4, 10.45, 3.55], "Zn90": [10.22, 6.28, 6.47], "Zn91": [2.9, 3.63, 10.24], "Zn92": [9.32, 8.44, 1.23], "Zn93": [9.17, 6.95, 3.56], "Zn94": [4.89, 4.78, 6.7], "Zn95": [0.6, 2.69, 0.96], "Zn96": [7.25, 1.08, 6.02], "Zn97": [5.64, 4.38, 3.31], "Zn98": [5.23, 9.6, 5.56], "Zn99": [7.25, 6.86, -0.06], "Zn100": [0.74, 10.53, 1.01], "Zn101": [2.76, 0.31, 10.47], "Zn102": [5.98, 1.25, 2.86], "Zn103": [6.34, 7.88, 3.04], "Zn104": [5.85, 10.46, 8.57], "Li105": [1.1, 6.97, 1.72]}}, "gap_in_hse06_ev": 2.5, "gap_in_r2scan_ev": 1.29, "levels": [{"charges": "0/−1", "above_valence_edge_in_hse06_ev": 0.86, "below_conduction_edge_in_hse06_ev": 1.63, "above_valence_edge_in_r2scan_ev": 0.09, "notes_on_hse06": ["Here the spin changes on the atoms beside the Li, and hardly on the Li itself."]}], "vertical_levels": [{"from_charge": "0", "to_charge": "−1", "above_valence_edge_in_hse06_ev": 2.25, "below_conduction_edge_in_hse06_ev": 0.24}], "states_in_hse06": [{"charge": "0", "unpaired_electrons": 1, "carriers": "on or beside the defect", "lowest_of_the_charges_tried_at_fermi_levels": "below 0.86 eV", "formation_energy_in_r2scan_ev": 0.56, "bonds_of_the_added_Li": "O at 1.90, O at 1.96, O at 1.99, O at 2.25 Å", "atoms_with_most_spin": [{"atom": "O1", "spin": 0.93, "from_the_added_atom_angstrom": 2.2, "bonds": "Zn at 2.09, Sn at 2.18, Li at 2.25 Å"}], "other_minima": [{"uncorrected_energy_over_this_in_hse06_ev": 0.4, "unpaired_electrons": 1}], "unpaired_electrons_tried_in_either_method": [1], "starts": {"HSE06": 3, "r²SCAN": 9}, "largest_force_ev_per_angstrom": 0.043, "relaxed_positions_of_atoms_that_moved_over_0.15_angstrom": {"Sn81": [0.12, 5.22, 9.27], "Zn87": [1.94, 8.37, 10.22], "Zn100": [0.72, 10.41, 1.19], "Li105": [1.12, 7.07, 1.95]}}, {"charge": "−1", "unpaired_electrons": 0, "lowest_of_the_charges_tried_at_fermi_levels": "above 0.86 eV", "formation_energy_in_r2scan_ev": 0.65, "correction_included_in_hse06_ev": 0.24, "bonds_of_the_added_Li": "O at 1.96, O at 2.02, O at 2.03, O at 2.10 Å", "unpaired_electrons_tried_in_either_method": [0], "starts": {"HSE06": 1, "r²SCAN": 6}, "largest_force_ev_per_angstrom": 0.007, "relaxed_positions_of_atoms_that_moved_over_0.15_angstrom": {"Zn100": [0.72, 10.43, 1.21]}}]}